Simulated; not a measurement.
{"formula": "Au4ZnIn2Sn3", "space_group": "P3m1", "property": "orbital make-up of the electronic states", "method": {"name": "r²SCAN, with Löwdin's projections of the states", "program": "our DFT code", "known_error": "In our tests on 61 crystals, our DFT code and VASP agreed within 0.05 eV on a centre and 1 point on a share nine times in ten, but another choice of orbitals often changes a share by 10 to 60% of itself, and typically moves a centre by 0.1 eV, or by 0.3 for an early metal's d and 0.7 for a metal's p."}, "notes": ["Our DFT code projects the states on free atoms' orbitals, made orthogonal by Löwdin's method, and our own script averages over energy, so counts and shares are approximate.", "A shell's centre is the mean energy of the middle 80% of its filled states, over all its element's atoms, and its marks are the means around their 10% and 90% points. Its count includes its share of the bonds, so a formally empty shell has one too.", "In our tests against measurement (in arXiv:1505.05245 and arXiv:2007.11150), r²SCAN put the d states of Zn and Cd 1.6 to 3.2 eV too high.", "Energies are from the Fermi level, and states are counted down to −12 eV, or −17 for Zn 3d, In 5s, In 5p, Sn 5s and Sn 5p. A shell may have gaps between its marks, so its centre is a mean and needn't be a level. Weight in a distant band can pull a mark far out, and the centre too.", "Densities of states are of both spins, and are converged to about 5%, except beside narrow peaks and in dips. Those at the Fermi level are averaged over about 0.1 eV, so beside a steep edge they take in its tail.", "The rest of the states lies in shells that aren't named, such as most elements' outer s, or in no orbital, as between the atoms. Most metals' empty p shells aren't projected on, so their neighbours' counts and shares take in part of that weight.", "These states are calculated without spin–orbit coupling, which would split Au 5d, In 5p and Sn 5p."], "structure": {"cell": {"a": 4.44, "c": 13.272}, "sites": [["Au", "1a", 0, 0, 0], ["Au", "1a", 0, 0, 0.2142], ["Au", "1b", "1/3", "2/3", 0.494], ["Au", "1b", "1/3", "2/3", 0.7062], ["Zn", "1a", 0, 0, 0.4189], ["In", "1b", "1/3", "2/3", 0.2919], ["In", "1b", "1/3", "2/3", 0.9235], ["Sn", "1a", 0, 0, 0.7829], ["Sn", "1c", "2/3", "1/3", 0.11], ["Sn", "1c", "2/3", "1/3", 0.5831]], "relaxed_in": "r²SCAN", "starting_structure": "a calculated one, made by putting other elements into a structure from the Materials Project or the Crystallography Open Database and relaxing it with the learned potential PET-OMat"}, "values": {"filled_shells": {"Au 5d": {"electrons_per_atom": 9.6, "centre_eV": -5.3, "lower_mark_eV": -6.6, "upper_mark_eV": -4.0}, "Zn 3d": {"electrons_per_atom": 10.0, "centre_eV": -7.47, "lower_mark_eV": -7.7, "upper_mark_eV": -6.8}, "In 5s": {"electrons_per_atom": 1.4, "centre_eV": -5.66, "lower_mark_eV": -8.9, "upper_mark_eV": -1.4}, "In 5p": {"electrons_per_atom": 2.1, "centre_eV": -3.76, "lower_mark_eV": -8.4, "upper_mark_eV": -0.6}, "Sn 5s": {"electrons_per_atom": 1.6, "centre_eV": -7.11, "lower_mark_eV": -9.8, "upper_mark_eV": -1.9}, "Sn 5p": {"electrons_per_atom": 2.7, "centre_eV": -3.43, "lower_mark_eV": -7.2, "upper_mark_eV": -0.6}}, "states_at_the_fermi_level_per_eV_per_atom": 0.34, "mean_states_per_eV_per_atom_in_ranges_from_the_fermi_level": {"−1.5 to 0 eV": 0.36, "−0.3 to 0 eV": 0.31, "0 to 0.3 eV": 0.33, "0 to 1.5 eV": 0.33}, "shares_at_the_fermi_level_percent": {"Sn 5p": 35, "In 5p": 19, "Au 5d": 11, "Sn 5s": 9, "In 5s": 7, "the rest": 18}, "states_at_the_fermi_level_per_eV_per_atom_of_its_element": {"Au 5d": 0.095, "Zn 3d": 0.005, "In 5s": 0.12, "In 5p": 0.32, "Sn 5s": 0.1, "Sn 5p": 0.4}}, "ground_state": {"method": "r²SCAN", "program": "our DFT code", "energy_above_hull_meV_per_atom": 23, "magnetic_order": "none"}, "notes_on_the_results": {"notes": ["Within 1.5 eV of the Fermi level the density of states, per eV and atom and averaged over about 0.1 eV, is highest (0.43) at −1.05 eV. Within 1.5 eV of the Fermi level it is lowest (0.29) at +0.25 eV."]}, "run_times": {"this_property": ["Our DFT code, r²SCAN single point with density of states (10 atoms, 243 k-points, 1,445-point k-mesh for the density of states): 36 s on 16 vCPUs (AMD EPYC)."]}}